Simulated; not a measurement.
{"film": "amorphous In–Ga–Zn oxide (In:Ga:Zn = 3:2:1)", "defect": "one added F", "series": "Added F atoms in amorphous In–Ga–Zn oxide (In:Ga:Zn = 3:2:1), from site to site", "method": "Plane-wave PAW DFT in our DFT code, at the one k-point (¼, ¼, ¼) and at the film's own fixed lattice. r²SCAN found the structures, with the middle of a smooth cutoff at 330 eV in the searches and then at 540 eV. HSE06, DD-PBE0 and HISS are single points at those structures, at 510 eV. DD-PBE0 has 1/ε∞ = 0.267 of exact exchange, by the film's calculated ε∞, and HISS is a double range-separated hybrid. An even number of electrons was relaxed without spin, and then tested for a lower magnetic state in r²SCAN, but not in the hybrids. \"HSE06, relaxed\" is no single point, but has each structure converged again in HSE06. At each charge DFT relaxed starting structures about the site. Where a first round of those gave a form of the wanted sort, with an even number of electrons, a learned potential proposed more. The lowest form of that sort was taken, which needn't be the lowest in the cell. Where hops were searched, it then settled, step by step, into any lower minimum that it reaches with its charge kept, either over less than 0.2 eV or, if that minimum is no hop away, by a way no higher than its lowest hop. The film wasn't annealed about it. Only the ion F⁻ was searched, between the film's atoms or in the place of an O that it pushes out. The first starts lay within about 3.5 Å of the chosen O, and were followed wherever they relaxed to. A formation energy has the Fermi level at the same method's conduction edge, counts F from ½F₂ at rest, and has Kumagai and Oba's correction for a charge's images. The edges are from a 2×2×2 mesh through Γ. Electrons that spread over more than a quarter of the atoms are the band's, and give no value. Atoms' charges and spins, lengths and harmonic wavenumbers are r²SCAN's, the last with all but the defect's own atoms held. A free energy adds the ideal gases, those atoms' modes and an O₂'s spin states, less the chosen O's three modes for each O of the film that those atoms include or replace, and no other change in the film's vibrations or edges. To see whether the glass itself had relaxed, each of r²SCAN's forms was undone and relaxed, which can miss a gain. A form one hop away wasn't, and may include one. It's the end of a hop that was recorded, and others may end lower. In, Ga and Zn count as bonded to O, F or N within 2.65, 2.35 and 2.5 Å, and to Cl within 0.35 more. Two anions are bonded within 2.1 Å, or 2.3 with Cl. A metal's count of O leaves out an added O₂. Its bond to O is broken or made if it passes that length by 0.15 Å on both sides. Coordinates are in Å from the middle of the defect's anions, or from the O that has most of a lone hole, as are a form's distances to the chosen site and to other forms. The film's change leaves out any atom that is added or taken out, with its bonds.", "film's_making": "The film is modelled by 8 cubic, periodic and stoichiometric cells of 174 atoms, with no surface and no hydrogen of their own. A learned potential cooled each from a melt, at 10 K/ps from 1,900 to 700 K, at no pressure. r²SCAN relaxed the cells to zero pressure, though a cube keeps a shear stress of about 1 GPa, and aged them: it put a vacancy (neutral, and +2) or a proton at each O, or a hydride beside each metal atom, relaxed, undid that and relaxed again, and kept any form that was over 0.04 eV lower with no O–O or metal–metal bond. A wider search can still find lower ones. A sputtered or ALD film isn't made so, and its structure may differ.", "known_errors": "At 30 sites of ten such defects in three compositions, r²SCAN's search was repeated with up to twice the starts and other random shakes. Of their 55 forms, 51 kept their energy within 0.05 eV. The other four differed by 0.3 to 0.5 eV (20 to 35% of r²SCAN's mean gap), two each way, so a search can miss a lower form. In cells four times as large, relaxed again in r²SCAN at the lower cutoff and with no new search, 55 formation energies moved by 0.13 eV, and 39 levels by 0.12 (root mean squares; both about 9% of that gap). Those of charged added O, of two holes and of two trapped electrons moved by up to 0.5. At the same structures, 16 r²SCAN levels differed in VASP by 0.04 eV, and 47 formation energies by 0.08 (root mean squares; 3 and 6% of that gap).", "lab_check": "No energy or level of this defect in an amorphous film was compared with a measurement, so those and their trends with composition are unchecked. In crystals, the enthalpies of making ZnF₂ and GaF₃ from their metals' oxides and F₂, with O₂ given off, were compared with measured ones, at 298 K and with r²SCAN's harmonic modes. HSE06's were 2.5% off (0.05 eV for each F; a root mean square), within our bar of 0.2 eV, r²SCAN's and DD-PBE0's 3%, and HISS's 6%. HSE06's gap of amorphous InGaZnO₄ is 21% under measured ones, and DD-PBE0's and HISS's are 8 to 9% over.", "cell": {"atoms": "In36 Ga24 Zn12 O102", "side_Å": 13.03, "film's_density_g/cm³": 6.15}, "site": "cell 4, site 167, an O that was chosen at random, apart from its cell's others", "cell's_gap_eV": {"r²SCAN": 1.33, "HSE06": 2.38, "DD-PBE0": 3.24, "HISS": 3.36, "HSE06, relaxed": 2.49}, "calculated_static_permittivity_in_the_correction": 14.0, "charges": [{"charge": "−1", "starting_structures": "45", "it_is": "a fluoride ion", "its_anions": [{"atom": "F", "its_metals_(and_how_many_O_each_has)": "Zn at 2.00 Å (4 O), In at 2.26 Å (5 O), Zn at 2.40 Å (4 O)", "Bader_charge_e": -0.8}], "from_the_chosen_site_Å": 2.23, "film's_change": {"furthest_move": "O by 1.63 Å", "move_over_0.5_Å": "5 O and 1 Zn", "bonds_broken": "1 In–O and 2 Zn–O", "bonds_made": "2 In–O"}, "atoms_within_3.5_Å_xyz": "F 0.00 0.00 0.00; Zn -1.79 -0.77 -0.45; In -0.29 1.89 -1.21; Zn 1.24 -0.89 1.85; O -2.18 1.34 -0.21; O 1.49 -2.13 0.44; Ga 0.87 -2.15 -1.27; O 1.69 2.09 -0.62; O -0.96 -2.21 -1.67; O 1.77 -0.90 -2.23; O -0.81 0.60 -2.83; O -0.37 -0.52 2.94; Ga 2.11 2.08 1.18; O 2.71 0.45 1.68; O -2.90 -1.34 1.00; Zn -2.24 -0.37 2.50; O 0.63 2.61 2.08", "its_own_atoms'_wavenumbers_cm⁻¹": [350, 293, 178], "formation_energy_eV": {"r²SCAN": -2.9, "HSE06": -3.04, "DD-PBE0": -3.49, "HISS": -4.07, "HSE06, relaxed": -3.08}, "of_which_the_images'_correction_in_r²SCAN_eV": 0.07, "to_add_for_a_free_energy_eV": {"against": "1 bar of F₂"}}], "note_on_the_runs": "A run of rough relaxations has up to four, with the time of all and the steps of the longest.", "run_times": ["rough r²SCAN relaxations of a search, in our DFT code, 14 runs (174 to 175 atoms): 386 to 2,445 s each on 4 vCPUs (AMD EPYC, Intel Xeon).", "relaxations with a learned potential, and not DFT (175 atoms): 8 s on one shared H100.", "r²SCAN relaxation and single point, in our DFT code (175 atoms): 215 s on 8 vCPUs (AMD EPYC).", "single points in HSE06, DD-PBE0, HISS, with the search for lower states, in our DFT code (175 atoms): 74 s on one H100.", "HSE06 relaxation and single point, in our DFT code (175 atoms): 30 s on one H100.", "r²SCAN force constants by finite differences, in our DFT code, 2 runs (174 to 175 atoms): 214 to 248 s each on 8 vCPUs (AMD EPYC).", "the molecule F₂ in each method, with its modes, in our DFT code (2 atoms): 270 s on 8 vCPUs (AMD EPYC).", "rough r²SCAN relaxations of a search, in our DFT code (174 atoms): 7 s on one H200.", "r²SCAN relaxation and single point, in our DFT code (174 atoms): 12 s on one H200.", "single points in HSE06, DD-PBE0, HISS, with the search for lower states, in our DFT code (174 atoms): 38 s on one H200.", "HSE06 relaxation and single point, in our DFT code (174 atoms): 21 s on one H200.", "single points in r²SCAN, HSE06, DD-PBE0, HISS, with the search for lower states, in our DFT code (174 atoms): 120 s on one H200.", "single points in HSE06, with the search for lower states, in our DFT code (174 atoms): 36 s on one H200."]}